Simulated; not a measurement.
{"formula": "CoIrSi", "space_group": "P4/nmm", "property": "band gap", "method": {"name": "HSE06, without phonons or spin–orbit coupling", "program": "dft", "known_error": "In our tests HSE06 closed several narrow gaps, of up to 0.3 eV, and an optical one of 0.75 eV. A zero can also be false where the real crystal has a lower symmetry."}, "notes": ["The remaining notes are on the crystal's structure and ground state.", "r²SCAN puts the magnetic metals Cr, Fe and Co too low in energy beside many of their compounds, so one that has been made can seem unstable, most of all where that element is among its competing phases.", "r²SCAN can give a metal moments that are too large, or that the real one lacks, and can choose the wrong order."], "caution": "The crystal's structure or ground state is in some doubt; see the notes after the results.", "values": {"band_gap_eV": 0.0}, "structure": {"origin_choice": 2, "cell": {"a": 3.569, "c": 5.835}, "sites": [["Co", "2a", 0.75, 0.25, 0], ["Ir", "2c", 0.25, 0.25, 0.3458], ["Si", "2c", 0.25, 0.25, 0.7463]], "relaxed_in": "r²SCAN", "starting_structure": "a calculated one from the Alexandria database"}, "ground_state": {"method": "r²SCAN", "program": "dft", "energy_above_hull_meV_per_atom": 115, "band_gap_eV": 0.0, "band_gap_with_spin_orbit_eV": 0.0, "magnetic_order": "ferromagnetic"}, "notes_on_the_results": {"notes": ["Neither spin has a gap at the Fermi level in HSE06.", "The remaining notes are on the crystal's structure and ground state.", "Another structure of this formula, one built by analogy with a form of MnIrSi, in space group Pnma, lies 83 meV per atom below the crystal."]}, "run_times": {"this_property": ["HSE06 single point with band energies (6 atoms, 216 k-points, bands at 12 k-points, spin-polarised): 45 s on 16 vCPUs (AMD EPYC).", "HSE06 single point (6 atoms, 216 k-points, spin-polarised): 10 s on 16 vCPUs (AMD EPYC).", "Together these used 15 vCPU-minutes."]}}